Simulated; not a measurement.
{"material": "amorphous Nd₀.₆Ga₀.₄O₀.₉₁N₀.₃₉ on InP", "family": "amorphous insulators on silicon, germanium and other cubic channels", "design": {"channel": "InP", "host": "Nd", "guest": "Ga", "share": 0.4, "nitrogen": 0.3}, "what": "one cell of amorphous Nd₀.₆Ga₀.₄O₀.₉₁N₀.₃₉", "formula": "Ga18Nd27N17O42", "method": "Quenched from the melt with the learned potential PET-MAD, which also gave the vibrations, and relaxed with its cell in r²SCAN (our DFT code). The gap with vibrations is from one snapshot, so its difference from the gap at rest is noisy. A gap is at Γ. It passes over one filled level for every 20 anions, and up to as many empty ones that are spread over fewer than ten atoms. The optical permittivity is from r²SCAN in VASP.", "check_against_measurements": {"summary": "This method failed its check, against internal photoemission from one group on 12 channels and photoemission from seven groups on silicon. Between channels, a change in the insulator's conduction edge over the channel's valence edge was 0.68 eV off (root mean square), where 0.5 was allowed and predicting no change gives 0.70. A change of insulator was 0.69 eV off for electrons, against 0.64, and 0.87 for holes, against 0.92. Without silica, both were about twice as far off as predicting no change. Against internal photoemission, the conduction edges of insulators other than silica lay 0.5 eV too low on silicon, on average, and 0.5 eV too high on germanium. Barriers for holes were 0.7 eV too high on average, and Al₂O₃'s and HfO₂'s on silicon 0.9 to 2.3 eV too high. Nine of the alloy channels weren't compared, SiGe among them. The channel's gap, which the barrier for electrons subtracts, is unchecked, as are the density, the permittivity and the bonds.", "properties": {}}, "known_limit": "Where our DFT code holds a lanthanide's 4f shell in the core, it uses pslibrary's PAW files with an added f projector. That projector was set by agreement with VASP, so a repeat in VASP isn't wholly independent.", "caveats": ["The learned potential treated Nd as La. DFT has Nd with its 4f shell in the core, so the edges leave out any 4f levels.", "By our own rule, a cell is partly crystallised if its cations' strongest Bragg peak is over half a perfect crystal's. Glassy ones have 0.15 to 0.4 of it, and some lie between.", "The hybrid's gaps of these glasses can miss those of real films by about 2 eV either way. Silica's is 9.9 eV against a measured 8.9 (Afanas'ev and Stesmans, 2000)."], "quench_ps": 14.1, "partly_crystallised": false, "density_g_cm3": 6.28, "optical_permittivity_zz": 4.627, "gap_ev": {"r2scan": 2.597, "hse06": 3.404, "dielectric_dependent_pbe0": 3.863, "dielectric_dependent_pbe0_with_vibrations": 3.801}, "cations": {"Ga": {"anions_around": 4.0, "median_bond_angstrom": 1.913}, "Nd": {"anions_around": 6.296, "median_bond_angstrom": 2.43}}, "largest_force_left_ev_angstrom": 0.053, "structure_from_learned_potential": {"lattice_angstrom": [[11.89, 0.0, 0.0], [0.0, 11.89, 0.0], [0.0, 0.0, 11.89]], "sites_fractional": [["Ga", 0.0133, 0.0711, 0.5928], ["O", 0.9932, 0.4332, 0.6539], ["O", 0.8177, 0.8818, 0.1195], ["Ga", 0.5891, 0.0627, 0.9362], ["Nd", 0.0905, 0.645, 0.5657], ["N", 0.8562, 0.7514, 0.8932], ["N", 0.7535, 0.8198, 0.3569], ["Nd", 0.4612, 0.8096, 0.6046], ["O", 0.876, 0.4775, 0.0077], ["O", 0.375, 0.698, 0.7449], ["O", 0.5735, 0.5158, 0.6939], ["Nd", 0.3109, 0.1768, 0.6302], ["O", 0.4849, 0.2213, 0.2617], ["N", 0.7329, 0.0101, 0.9042], ["Nd", 0.245, 0.9376, 0.4276], ["Ga", 0.4681, 0.5632, 0.4019], ["Nd", 0.1984, 0.6322, 0.2578], ["O", 0.0375, 0.9773, 0.4514], ["Ga", 0.2185, 0.9448, 0.697], ["Nd", 0.526, 0.0731, 0.4078], ["O", 0.5048, 0.1813, 0.5695], ["Ga", 0.3793, 0.9994, 0.8915], ["Nd", 0.8761, 0.0658, 0.0489], ["O", 0.6914, 0.1972, 0.3845], ["N", 0.1399, 0.8016, 0.6738], ["O", 0.5836, 0.7327, 0.1594], ["O", 0.0671, 0.7783, 0.1761], ["Nd", 0.215, 0.525, 0.9329], ["N", 0.9326, 0.2914, 0.2918], ["O", 0.3987, 0.6439, 0.5097], ["O", 0.1379, 0.7105, 0.9196], ["O", 0.2822, 0.0965, 0.9748], ["Ga", 0.2379, 0.7515, 0.7944], ["Ga", 0.5692, 0.0794, 0.6749], ["O", 0.141, 0.7524, 0.4038], ["Nd", 0.446, 0.8736, 0.1922], ["N", 0.1339, 0.0816, 0.698], ["N", 0.6236, 0.4459, 0.1231], ["Nd", 0.3788, 0.5116, 0.6707], ["Ga", 0.6487, 0.3147, 0.0318], ["O", 0.4322, 0.8881, 0.3856], ["Ga", 0.8081, 0.0889, 0.7823], ["Nd", 0.6264, 0.3733, 0.317], ["Nd", 0.966, 0.8269, 0.341], ["Nd", 0.8866, 0.39, 0.8262], ["O", 0.9086, 0.7121, 0.5179], ["Ga", 0.5745, 0.4973, 0.8541], ["N", 0.3406, 0.9646, 0.5954], ["N", 0.2662, 0.9019, 0.8503], ["Nd", 0.9595, 0.6755, 0.0463], ["Nd", 0.0618, 0.1407, 0.3208], ["Ga", 0.8077, 0.1954, 0.2789], ["Nd", 0.3203, 0.176, 0.1453], ["O", 0.4809, 0.4165, 0.465], ["O", 0.7982, 0.6328, 0.1698], ["O", 0.1912, 0.5517, 0.7345], ["O", 0.6193, 0.5928, 0.3646], ["N", 0.5254, 0.195, 0.0181], ["N", 0.6377, 0.348, 0.8698], ["O", 0.0443, 0.1729, 0.0894], ["O", 0.5999, 0.964, 0.5761], ["O", 0.1244, 0.4944, 0.4043], ["N", 0.1025, 0.3635, 0.871], ["O", 0.2312, 0.3625, 0.5999], ["N", 0.4856, 0.0922, 0.8082], ["O", 0.9019, 0.1905, 0.8616], ["O", 0.1129, 0.5359, 0.1035], ["Nd", 0.7409, 0.6014, 0.5545], ["N", 0.6021, 0.0018, 0.2233], ["Nd", 0.9505, 0.3783, 0.4706], ["Nd", 0.4729, 0.5811, 0.0911], ["Nd", 0.687, 0.8246, 0.9896], ["O", 0.6944, 0.751, 0.679], ["Nd", 0.6196, 0.332, 0.624], ["Nd", 0.188, 0.8847, 0.0451], ["O", 0.4187, 0.3203, 0.7476], ["O", 0.8067, 0.5426, 0.7279], ["O", 0.7004, 0.1638, 0.6955], ["O", 0.1911, 0.2947, 0.2335], ["O", 0.2666, 0.1577, 0.4287], ["O", 0.8686, 0.0452, 0.2712], ["O", 0.0051, 0.2002, 0.5037], ["Ga", 0.7352, 0.5374, 0.0561], ["Ga", 0.5002, 0.2538, 0.8606], ["O", 0.7506, 0.4161, 0.4949], ["N", 0.8905, 0.0024, 0.6731], ["Nd", 0.0159, 0.3612, 0.1274], ["N", 0.734, 0.2163, 0.1347], ["Ga", 0.6936, 0.7, 0.2693], ["O", 0.3806, 0.5276, 0.2769], ["Ga", 0.7565, 0.6642, 0.8092], ["Ga", 0.5921, 0.1457, 0.1627], ["Nd", 0.989, 0.8647, 0.7989], ["Ga", 0.1309, 0.4027, 0.7172], ["N", 0.6533, 0.6142, 0.9309], ["O", 0.4197, 0.5081, 0.9126], ["O", 0.0309, 0.9663, 0.9584], ["O", 0.2712, 0.9945, 0.2103], ["Ga", 0.7434, 0.9387, 0.2498], ["Nd", 0.1064, 0.1564, 0.8876], ["O", 0.3216, 0.7248, 0.1235], ["Nd", 0.7784, 0.8877, 0.5603], ["Nd", 0.2757, 0.3623, 0.3967], ["O", 0.4941, 0.9401, 0.99]]}, "structure_after_r2scan": {"lattice_angstrom": [[11.681, -0.128, 0.283], [-0.128, 11.927, 0.299], [0.283, 0.299, 11.517]], "sites_fractional": [["Ga", 0.0239, 0.0776, 0.5916], ["O", 0.9858, 0.411, 0.6577], ["O", 0.8077, 0.8838, 0.1279], ["Ga", 0.5886, 0.0643, 0.9455], ["Nd", 0.0915, 0.6504, 0.5649], ["N", 0.8609, 0.7553, 0.8852], ["N", 0.7485, 0.8106, 0.3683], ["Nd", 0.4693, 0.8098, 0.5925], ["O", 0.8747, 0.4778, 0.0052], ["O", 0.3775, 0.691, 0.7435], ["O", 0.5734, 0.5231, 0.6842], ["Nd", 0.3211, 0.1849, 0.6278], ["O", 0.4817, 0.2258, 0.2654], ["N", 0.7315, 0.0088, 0.9073], ["Nd", 0.2382, 0.9282, 0.4414], ["Ga", 0.4597, 0.565, 0.397], ["Nd", 0.1894, 0.6294, 0.2531], ["O", 0.0379, 0.9789, 0.4439], ["Ga", 0.2353, 0.9533, 0.6997], ["Nd", 0.5017, 0.0735, 0.4183], ["O", 0.5164, 0.1904, 0.57], ["Ga", 0.3827, 0.9976, 0.8931], ["Nd", 0.8711, 0.0628, 0.0514], ["O", 0.6826, 0.1978, 0.381], ["N", 0.1532, 0.8122, 0.6597], ["O", 0.5804, 0.7346, 0.1621], ["O", 0.0576, 0.7673, 0.1723], ["Nd", 0.2162, 0.5251, 0.9247], ["N", 0.93, 0.2953, 0.2863], ["O", 0.3897, 0.6457, 0.5054], ["O", 0.1346, 0.7058, 0.9125], ["O", 0.2796, 0.0866, 0.9815], ["Ga", 0.2427, 0.7536, 0.7879], ["Ga", 0.5807, 0.0833, 0.6721], ["O", 0.1441, 0.7548, 0.3966], ["Nd", 0.443, 0.8678, 0.2023], ["N", 0.1417, 0.0829, 0.7019], ["N", 0.6143, 0.4431, 0.1293], ["Nd", 0.377, 0.5095, 0.6609], ["Ga", 0.6431, 0.3189, 0.0331], ["O", 0.4273, 0.8749, 0.3979], ["Ga", 0.8144, 0.09, 0.7811], ["Nd", 0.6149, 0.3713, 0.3275], ["Nd", 0.9655, 0.8289, 0.3379], ["Nd", 0.8752, 0.3844, 0.8287], ["O", 0.9129, 0.7133, 0.5144], ["Ga", 0.5728, 0.5029, 0.8495], ["N", 0.3625, 0.977, 0.5956], ["N", 0.2712, 0.8964, 0.8541], ["Nd", 0.9647, 0.6653, 0.0369], ["Nd", 0.054, 0.1426, 0.3098], ["Ga", 0.8041, 0.2, 0.2741], ["Nd", 0.3247, 0.1652, 0.155], ["O", 0.464, 0.4174, 0.4687], ["O", 0.7961, 0.6347, 0.1635], ["O", 0.1844, 0.5474, 0.7231], ["O", 0.6165, 0.5882, 0.3676], ["N", 0.5191, 0.1939, 0.0253], ["N", 0.6379, 0.3539, 0.8645], ["O", 0.0417, 0.1641, 0.0936], ["O", 0.6109, 0.9695, 0.5739], ["O", 0.1168, 0.4953, 0.4068], ["N", 0.1025, 0.3614, 0.8828], ["O", 0.2345, 0.3609, 0.5978], ["N", 0.4927, 0.0968, 0.811], ["O", 0.9071, 0.1866, 0.8638], ["O", 0.1122, 0.5314, 0.1012], ["Nd", 0.7368, 0.606, 0.5473], ["N", 0.5916, 0.003, 0.236], ["Nd", 0.9506, 0.3781, 0.4644], ["Nd", 0.4706, 0.5874, 0.0884], ["Nd", 0.6929, 0.8234, 0.9901], ["O", 0.6891, 0.7513, 0.6752], ["Nd", 0.6227, 0.3372, 0.6332], ["Nd", 0.1885, 0.8861, 0.051], ["O", 0.4176, 0.3225, 0.7483], ["O", 0.8101, 0.5449, 0.7249], ["O", 0.713, 0.1735, 0.6936], ["O", 0.1939, 0.2892, 0.2244], ["O", 0.2937, 0.1587, 0.4251], ["O", 0.862, 0.0458, 0.2737], ["O", 0.027, 0.2073, 0.4968], ["Ga", 0.7313, 0.537, 0.0574], ["Ga", 0.4971, 0.2543, 0.8651], ["O", 0.7514, 0.4204, 0.4931], ["N", 0.8978, 0.0022, 0.674], ["Nd", 0.0182, 0.3567, 0.11], ["N", 0.7394, 0.216, 0.1218], ["Ga", 0.6936, 0.7008, 0.2684], ["O", 0.3711, 0.5265, 0.2736], ["Ga", 0.7613, 0.6665, 0.8044], ["Ga", 0.5946, 0.1483, 0.1728], ["Nd", 0.002, 0.8758, 0.7996], ["Ga", 0.127, 0.3963, 0.7172], ["N", 0.6491, 0.6163, 0.9315], ["O", 0.416, 0.5036, 0.9192], ["O", 0.0321, 0.9676, 0.9639], ["O", 0.266, 0.9822, 0.2225], ["Ga", 0.7321, 0.9381, 0.2629], ["Nd", 0.1101, 0.156, 0.8947], ["O", 0.3215, 0.7284, 0.1229], ["Nd", 0.7848, 0.8887, 0.5645], ["Nd", 0.2712, 0.3602, 0.3906], ["O", 0.4914, 0.9371, 0.9999]]}, "run_times": ["r²SCAN and HSE06 on the channel's crystal in our DFT code (8 atoms): 28 s on 16 vCPUs (AMD EPYC).", "melt, quench and vibrations of the glass with PET-MAD, 6 runs (104 atoms): 2,461 to 2,676 s each on 4 vCPUs (AMD EPYC).", "r²SCAN relaxation of the glass in our DFT code, 6 runs (104 atoms): 137 to 1,265 s each on 16 vCPUs (AMD EPYC, Intel Xeon).", "levels of the glass in our DFT code, once with HSE06 and twice with dielectric-dependent PBE0, 6 runs (104 atoms): 295 to 627 s each on 16 vCPUs (AMD EPYC, Intel Xeon).", "melt and quench of the insulator on the channel with PET-MAD, 10 runs (248 atoms): 745 to 1,504 s each on 16 vCPUs (AMD EPYC, Intel Xeon).", "r²SCAN relaxation of the stack in our DFT code, 10 runs (248 atoms): 373 to 934 s each on 16 vCPUs (AMD EPYC, Intel Xeon)."]}